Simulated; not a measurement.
{"formula": "CrFe2GaC", "space_group": "P4/mmm", "property": "relaxed structure and formation energy", "method": {"name": "r²SCAN", "program": "dft", "known_error": "On magnetic metals in our tests, it missed measured formation enthalpies by 0.08 eV per atom and volumes by 2% on average. Its competing phases and elements may have used any of our builds. Put on one zero, their energies agreed within 0.13 meV per atom in nine of ten, but about one magnetic run in fifty ended in another state."}, "notes": ["A learned potential took the relaxation's first steps, and DFT finished it. No distortion of lower symmetry was looked for, except any that an order of spins or orbitals brings, so the crystal may be unstable against one.", "The hull is built from a list of measured and predicted phases of these elements, in the same method. Most of those were relaxed by a learned potential and then loosely by DFT, which in a few left the potential's cell as it was.", "In our tests the cohesive energies of 22 transition metals missed by 0.4 eV per atom on average, and a compound carries its elements' errors in proportion.", "The states at the Fermi level are averaged over about 0.1 eV.", "Our list of phases has no other structure of this formula, so none was compared.", "r²SCAN puts the magnetic metals Cr, Fe and Co too low in energy beside many of their compounds, so one that has been made can seem unstable, most of all where that element is among its competing phases. In our tests, the formation energies of CoSb, Co₂P, Zr₂Co, HfCo₂, FeGe, FeSi and Cr₃Si lay about 0.1 to 0.2 eV per atom above measured ones, but those of Pt's alloys with Cr or Fe (CrPt₃, FePt, FePt₃ and Fe₃Pt) lay about as far below.", "r²SCAN can give a metal moments that are too large, or that the real one lacks, and can choose the wrong order."], "caution": "Some of these results are doubtful; see the notes after them.", "values": {"formation_energy_eV_per_atom": 0.045, "energy_above_hull_meV_per_atom": 141, "cohesive_energy_eV_per_atom": 4.61, "band_gap_eV": 0.0, "states_at_fermi_level_per_eV_per_atom": 0.58, "unenhanced_sommerfeld_coefficient_mJ_per_K2_per_mol_of_atoms": 1.37, "density_g_per_cm3": 7.24, "volume_Å3_per_atom": 11.26, "magnetic_order": "ferrimagnetic", "kind_of_order_is_decided_in_this_method": true, "net_moment_μB_per_formula_unit": 0.58, "dimensions_of_bonding": 3, "is_polar": false, "nearest_neighbours_Å": {"Fe–C": 1.91, "Cr–C": 1.94, "Cr–Ga": 2.7}, "neighbours": {"Cr": "2 C at 1.94 Å (180° apart), 4 Ga at 2.70 Å and 8 Fe at 2.72 Å", "Fe": "2 C at 1.91 Å (180° apart), 4 Fe at 2.70 Å, 4 Cr at 2.72 Å and 4 Ga at 2.72 Å", "Ga": "4 Cr at 2.70 Å and 8 Fe at 2.72 Å [cuboctahedron]", "C": "4 Fe at 1.91 Å and 2 Cr at 1.94 Å [CFe₄Cr₂ octahedron]"}, "shortest_distances_of_other_pairs_Å": {"Cr–Cr": 3.81, "Ga–Ga": 3.81}, "lowest_mixture_of_other_formulas": [{"formula": "Fe3Ga", "space_group": "Pm-3m", "share_of_atoms": 0.533, "formation_energy_eV_per_atom": -0.126, "structure_is_from": "the Materials Project"}, {"formula": "Cr2GaC", "space_group": "P6_3/mmc", "share_of_atoms": 0.267, "formation_energy_eV_per_atom": -0.105, "structure_is_from": "the Materials Project"}, {"formula": "Cr3C2", "space_group": "Pnma", "share_of_atoms": 0.111, "formation_energy_eV_per_atom": -0.004, "structure_is_from": "the Materials Project"}, {"formula": "C", "share_of_atoms": 0.089}], "energy_above_that_mixture_meV_per_atom": 141}, "structure": {"cell": {"a": 3.812, "c": 3.877}, "sites": [["Cr", "1a", 0, 0, 0], ["Fe", "2e", 0, 0.5, 0.5], ["Ga", "1c", 0.5, 0.5, 0], ["C", "1b", 0, 0, 0.5]], "relaxed_in": "r²SCAN", "before_relaxation": {"source": "a calculated one from the Alexandria database", "space_group": "P4/mmm", "cell": {"a": 3.771, "c": 3.877}, "sites": [["Cr", "1a", 0, 0, 0], ["Fe", "2e", 0, 0.5, 0.5], ["Ga", "1c", 0.5, 0.5, 0], ["C", "1b", 0, 0, 0.5]]}}, "notes_on_the_results": {"notes": ["The formation energy is relative to antiferromagnetic bcc Cr, ferromagnetic bcc Fe, α-Ga and graphite.", "Against the structure on which the magnetic orders were first compared, the lowest one's relaxation strains the crystal by up to 2.4%."]}, "run_times": {"relaxation_and_ground_state": ["The learned potential PET-OMat, first guess at the structure, which DFT may not use (5 atoms): 7 s on 4 vCPUs (AMD EPYC).", "r²SCAN single point, 20 runs: from 6 s (5 atoms, 588 k-points, light settings) to 38 s (10 atoms, 320 k-points, spin-polarised, light settings) on 4 vCPUs (Intel Xeon), summing to 5.5 min.", "r²SCAN single point, 2 runs (10 atoms, spin-polarised): 7 s (300 k-points, light settings) and 24 s (9×9×9 k-mesh) on 16 vCPUs (Intel Xeon).", "r²SCAN relaxation (5 atoms, 686 k-points, spin-polarised, 9 steps): 26 s on 4 vCPUs (Intel Xeon).", "r²SCAN relaxation, 3 runs (10 atoms, spin-polarised): from 26 s (320 k-points, 6 steps) to 48 s (7×7×7 k-mesh, 12 steps) on 16 vCPUs (Intel Xeon), summing to 1.8 min.", "r²SCAN single point with band energies (10 atoms, 9×9×9 k-mesh, bands at 280 k-points, spin-polarised): 22 s on 16 vCPUs (Intel Xeon).", "Together these used 67 vCPU-minutes."]}}